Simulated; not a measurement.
{"formula": "NiSnO3", "space_group": "R3c", "property": "dielectric response", "method": {"name": "r²SCAN+U (U = 2.4 eV on Ni) finite displacements for the vibrations and the Born charges, by forces and Berry phases, and HSE06 perturbation theory for the electronic permittivity, at 0 K, in its magnetic order", "program": "dft", "known_error": "In our tests of this method on magnetic insulators in which HSE06 gave a value, most of them with a U, the electronic permittivity was typically 5% from the measured one (12 crystals, whose mean errors reached 10%), and the static one typically 7% (15, many measured at room temperature, whose mean errors reached 21%)."}, "notes": ["The indices and the reflectance, at normal incidence, hold well below the gap and above the vibrations, and the polarisability is by Clausius and Mossotti's relation. A single permittivity is a mean over directions, and the single index and the reflectance follow from the mean electronic permittivity. The principal indices are listed lowest first, and the birefringence is their spread.", "Tensors have x along a and y in the plane of a and b, and a Born tensor is that of the atom at its site's listed position, with a row for each direction of the field.", "The listed frequencies are harmonic, at Γ and transverse, with each degenerate set given once. Stability away from Γ wasn't calculated.", "The static permittivity is for a cell that keeps its shape, so it leaves out any part from a piezoelectric strain.", "The values leave out spin–orbit coupling.", "The remaining notes are on the crystal's structure and ground state.", "In our tests on oxides of divalent Mn or Ni, the gap in r²SCAN with a U was mostly too narrow, by up to 1.8 eV.", "r²SCAN+U can choose the wrong magnetic order, or give one to a crystal that really has none."], "caution": "Some of these results are doubtful; see the notes after them.", "values": {"static_permittivity": 10.4, "electronic_permittivity": 4.28, "ionic_permittivity": 6.15, "refractive_index": 2.07, "principal_refractive_indices": [2.055, 2.077, 2.077], "birefringence": 0.022, "reflectance_below_the_gap": 0.121, "electronic_polarisability_Å3_per_formula_unit": 6.88, "static_permittivity_tensor": [[9.79, 0, 0], [0, 9.79, 0], [0, 0, 11.7]], "electronic_permittivity_tensor": [[4.31, 0, 0], [0, 4.31, 0], [0, 0, 4.22]], "born_charges_e": [{"site": "Ni", "mean": 2.01, "tensor": [[2.03, 0.04, 0], [-0.04, 2.03, 0], [0, 0, 1.96]]}, {"site": "Sn", "mean": 4.23, "tensor": [[4.21, 0.35, 0], [-0.35, 4.21, 0], [0, 0, 4.28]]}, {"site": "O", "mean": -2.08, "tensor": [[-1.9, -0.06, 0.3], [-0.1, -2.26, -0.37], [0.39, -0.41, -2.08]]}], "infrared_active_frequencies_cm-1": [203, 211, 227, 270, 307, 310, 339, 414, 448, 463, 536, 591, 641], "permittivity_that_each_adds": [0.19, 0.28, 0.09, 0.01, 0.21, 1.67, 0.74, 1.34, 0.27, 0.68, 0.19, 0.28, 0.21], "other_optical_frequencies_cm-1": [170, 301, 415, 538, 691], "highest_polar_longitudinal_frequency_cm-1": 700}, "measured": ["Measured on NiSnO3 (phase not stated): static permittivity 10 (ceramic, 293 K, at 1 MHz, high dielectric loss).", "Measured on NiSnO3 (phase not stated): static permittivity 10 (ceramic, 293 K, at 1 MHz)."], "structure": {"cell": {"a": 5.221, "c": 14.012}, "sites": [["Ni", "6a", 0, 0, 0], ["Sn", "6a", 0, 0, 0.2048], ["O", "18b", 0.0332, 0.3647, 0.2691]], "relaxed_in": "r²SCAN+U (U = 2.4 eV on Ni)", "starting_structure": "a calculated one from the Alexandria database"}, "ground_state": {"method": "r²SCAN+U", "program": "dft", "energy_above_hull_meV_per_atom": 22, "magnetic_order": "antiferromagnetic"}, "notes_on_the_results": {"notes": ["Perturbation theory here doesn't take r²SCAN with spin, so the electronic permittivity is HSE06's, on the same structure. The field's k-mesh was a little too coarse. So HSE06's response is corrected by half of the change that PBEsol+U shows from that mesh to a converged one, since HSE06's electronic permittivity changed by about that share in our tests. Uncorrected, the mean electronic permittivity is 4.26.", "Of the 6.15 that the ions add to the mean permittivity, 1.67 comes from the vibration at 310 cm⁻¹ (kinetic energy 79% O and 17% Ni), 1.34 from that at 414 cm⁻¹ (89% O) and 0.74 from that at 339 cm⁻¹ (90% O). The lowest vibration that adds 0.1 or more is at 203 cm⁻¹ (72% Sn and 24% Ni), and adds 0.19. The polar vibrations' mean frequency, weighted by what each adds and taken over inverse squares, is 341 cm⁻¹.", "The lowest optical vibration's kinetic energy is 50% Sn and 47% Ni, and the highest one's 100% O.", "For comparison, the crystal was relaxed again and calculated wholly in PBEsol, with a U of 6.2 eV on Ni. Its volume there is 0.3% larger. That gives a mean electronic permittivity of 4.99 and a static one of 11.4, with the lowest vibration at 165 cm⁻¹. That relaxation, and any run in PBEsol with phonons or Berry phases, count in this record's times, but not in its values.", "The remaining notes are on the crystal's structure and ground state.", "Learned potentials relaxed some other structures of this formula and put them higher, and DFT didn't calculate them, so one may still be lower."]}, "run_times": {"this_property": ["r²SCAN+U finite-difference Γ-point phonons with their ground state (10 atoms, 5×5×5 k-mesh, spin-polarised): 5.8 min on 16 vCPUs (AMD EPYC).", "r²SCAN+U single point with Berry-phase polarisation (10 atoms, 6×6×6 k-mesh, spin-polarised): 44 s on 4 vCPUs (AMD EPYC).", "r²SCAN+U single point with Berry-phase polarisation, 10 runs (10 atoms, 6×6×6 k-mesh, spin-polarised): 27 to 47 s each on 16 vCPUs (AMD EPYC), summing to 5.9 min.", "HSE06 single point (10 atoms, 50 k-points, spin-polarised): 15 s on 16 vCPUs (AMD EPYC).", "HSE06 DFPT permittivity and Born charges with their ground state (10 atoms, 50 k-points, spin-polarised): 9.6 min on 16 vCPUs (AMD EPYC).", "PBEsol+U single point, 3 runs (10 atoms, spin-polarised): from 7 s (108 k-points) to 20 s (7×7×7 k-mesh) on 4 vCPUs (AMD EPYC), summing to 37 s.", "PBEsol+U single point with band energies, 2 runs (10 atoms, 7×7×7 k-mesh, bands at 92 k-points, spin-polarised): 8 to 11 s each on 16 vCPUs (AMD EPYC).", "PBEsol+U single point with band energies, 4 runs (10 atoms, 7×7×7 k-mesh, spin-polarised): from 20 s (bands at 33 k-points) to 26 s (bands at 40 k-points) on 4 vCPUs (AMD EPYC), summing to 96 s.", "PBEsol+U DFPT permittivity and Born charges with their ground state (10 atoms, 50 k-points, spin-polarised): 2.1 min on 4 vCPUs (AMD EPYC).", "PBEsol+U DFPT permittivity and Born charges with their ground state (10 atoms, 5×5×5 k-mesh, 6×6×6 k-mesh for the field's response in a reduced basis, spin-polarised): 2.6 min on 16 vCPUs (AMD EPYC).", "PBEsol+U relaxation (10 atoms, 108 k-points, spin-polarised, 5 steps): 11 s on 4 vCPUs (AMD EPYC).", "PBEsol+U DFPT Γ-point phonons, permittivity and Born charges with their ground state (10 atoms, 5×5×5 k-mesh, 6×6×6 k-mesh for the field's response in a reduced basis, spin-polarised): 3.3 min on 16 vCPUs (AMD EPYC).", "Together these used 7.8 vCPU-hours."]}}